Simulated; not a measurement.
{"material": "amorphous SiO₂/largely crystalline HfO₂ with an oxide layer of 75% Po and 25% Ra", "family": "dipole layers between amorphous silica and largely crystalline hafnia", "design": {"dopant": "Ra", "codopant": "Po", "share": 75}, "added_cations_1e14_per_cm2": {"Po": 5.44, "Ra": 1.81}, "method": "Learned potentials made this structure. NEP89 quenched the two films, and PET-MAD relaxed them, and then, with every mass set to 25 u, melted the middle of the stack at 5000 K, held it at 3200 K for 4.5 ps, cooled it to 1400 K in 9 ps and then to 100 K, and relaxed it. r²SCAN at 500 eV (PAW, Γ point, dipole correction) then relaxed it for up to 12 steps, towards 0.12 eV/Å. Atoms tagged 0 stayed where the potentials put them, and those tagged 2 moved as one body. The undoped stacks' and crystalline oxides' values were calculated beforehand in the DFT code, with the same PAW files. A threshold shift is the vacuum step of a blank, which is the same stack with a layer of HfO₂, less this stack's.", "check_against_measurements": "This method missed its check: for six elements, differences between mean shifts were 0.32 V off, where 0.25 was allowed and predicting no change gives 0.44. That supports a large change's direction, and not its size. The other quantities are unchecked. No measured shift was compared for Po. No measured shift was compared for Ra.", "limits": "There is no silicon channel, gate metal or fixed charge, and the layer was put at the interface by hand. The potentials have no explicit long-range electrostatics. PET-MAD's energies favour large dipoles more than r²SCAN's do, so it probably exaggerates differences between layers. The slab's free faces can set its gap. The melt's height is fixed by an assumed volume for each oxide, which the added thickness mostly repeats.", "note": "This is one small glass. Its step scatters from glass to glass by 0.6 to 1.2 V, depending on the layer, so only the mean of many is a prediction. A state's shares are as the DFT code divides it among the atoms, and another division would give other shares.", "zero_of_the_shifts": "The blank only adds HfO₂ to HfO₂, which should shift nothing, yet its vacuum step lies 0.26 ± 0.05 V from that of the stack with no layer, for an unknown cause. So the zero of these shifts is unsure by about that much, and those from the blank were mostly more negative than the measured ones.", "threshold_shift_of_all_cells_V": {"mean": -1.266, "standard_error": 0.074, "cells": 126, "mean_from_the_stack_with_no_layer": -0.997}, "r2SCAN": {"vacuum_step_hafnia_less_silica_eV": -1.108, "slab_gap_eV": 3.409, "highest_filled_state_shares": {"O": 0.95, "Si": 0.0, "Hf": 0.04, "Po": 0.0, "Ra": 0.0}, "lowest_empty_state_shares": {"O": 0.47, "Si": 0.02, "Hf": 0.03, "Po": 0.48, "Ra": 0.0}, "threshold_shift_V": -0.787, "largest_force_left_eV_per_angstrom": 0.093, "dopants": {"Po": {"effective_coordination_number": 3.96, "oxygen_bond_angstrom": 2.108, "share_of_its_oxygens_on_Si": 0.54, "share_of_its_oxygens_on_Hf": 0.58}, "Ra": {"effective_coordination_number": 6.19, "oxygen_bond_angstrom": 2.839, "share_of_its_oxygens_on_Si": 0.07, "share_of_its_oxygens_on_Hf": 1.0}}, "Si_O_Si_bridges": 40, "oxygens_on_one_Si": 17, "O_O_bonds": 0}, "structure_from_the_learned_potentials": {"cell_angstrom": [10.5, 10.5, 30.0], "elements": "O O O O Si Si O Si Si Si Si O O Si O O O O Si O O O Si O O O Si Si O Si Si Si Si O O O O Si O O O Si O Si O O O O Si O O O O O O Si Si O Si O O O O O Si O O O O Si O O Hf O O O O O O O O O O O O O O Hf O Hf O Hf O O Hf O O O O O Hf Hf O Hf O O O O O Hf O Hf Hf Hf O Hf O Hf O Hf O O O O O O Hf Hf Hf O Hf O O O Hf Hf Hf O O O O Hf Hf O Po O O Po Po O Ra O O O O O O Po O O Po O Ra O Po O", "tags": "1110011010111111010010010010010001010111011110111000001101001110101001011121111211222112221122121211212122222221122212121212111222121121211211121111111111111111111111", "positions_angstrom": [[8.079, 2.156, 12.599], [7.728, 4.691, 12.792], [1.466, 3.213, 10.568], [1.158, 9.436, 7.339], [10.282, 9.322, 8.146], [7.244, 1.601, 17.855], [3.653, 10.412, 10.877], [3.871, 9.848, 6.654], [8.522, 3.583, 11.96], [7.702, 5.45, 6.605], [4.334, 0.057, 9.402], [4.022, 6.521, 10.627], [2.75, 8.201, 11.959], [7.049, 6.124, 12.427], [3.158, 5.883, 13.059], [8.133, 3.531, 10.389], [6.388, 6.367, 6.406], [10.167, 1.312, 11.554], [8.786, 3.986, 8.998], [4.925, 8.612, 6.484], [10.208, 4.715, 9.349], [4.45, 1.598, 8.975], [5.206, 7.167, 7.167], [10.108, 3.79, 12.23], [5.641, 7.363, 8.732], [8.546, 9.056, 5.566], [2.814, 6.6, 11.664], [4.771, 2.083, 7.462], [7.656, 3.997, 5.871], [1.212, 4.696, 9.943], [1.164, 9.407, 5.728], [3.706, 4.853, 8.062], [9.131, 0.048, 5.969], [4.985, 4.818, 9.077], [3.899, 6.18, 7.126], [4.008, 9.928, 13.48], [9.299, 10.493, 7.598], [4.51, 5.195, 13.649], [5.874, 10.052, 9.482], [6.598, 5.99, 10.865], [9.624, 7.906, 7.685], [0.653, 2.577, 11.845], [9.708, 9.513, 12.393], [6.715, 9.439, 10.713], [1.016, 3.917, 16.365], [0.422, 7.996, 5.32], [5.527, 8.773, 11.678], [4.704, 3.799, 12.811], [5.388, 6.188, 9.846], [3.931, 3.467, 7.23], [6.352, 2.299, 7.33], [4.395, 0.877, 6.419], [0.125, 0.099, 5.262], [2.744, 9.601, 5.469], [8.734, 0.388, 14.007], [3.984, 9.263, 11.992], [9.46, 7.758, 6.049], [7.529, 0.079, 11.504], [7.792, 2.586, 6.676], [8.871, 6.288, 5.829], [9.918, 1.614, 15.892], [4.298, 0.047, 16.264], [8.085, 7.316, 12.619], [8.246, 1.367, 5.686], [0.25, 5.427, 16.128], [8.867, 2.793, 7.887], [1.706, 2.22, 12.991], [2.251, 5.004, 8.761], [7.91, 5.144, 8.211], [8.897, 0.523, 12.295], [3.472, 9.816, 8.241], [10.483, 9.3, 9.733], [4.045, 1.001, 17.946], [4.267, 6.856, 19.148], [1.343, 9.515, 24.735], [2.626, 5.838, 21.0], [1.185, 9.105, 14.939], [0.525, 0.191, 20.173], [8.561, 7.208, 18.714], [6.586, 6.017, 24.738], [0.654, 6.507, 17.302], [3.261, 2.441, 15.165], [1.658, 7.765, 22.918], [9.401, 9.52, 24.686], [9.397, 6.024, 24.693], [8.657, 8.621, 15.841], [2.029, 1.074, 17.672], [5.438, 0.767, 24.307], [4.188, 4.274, 22.725], [8.03, 6.021, 23.216], [2.119, 4.415, 18.806], [4.826, 7.066, 17.223], [4.188, 0.768, 22.72], [6.914, 4.269, 22.922], [3.154, 3.981, 16.5], [6.913, 0.769, 22.922], [5.888, 1.193, 14.24], [4.144, 6.027, 24.683], [7.279, 4.575, 19.338], [2.837, 2.692, 21.134], [5.442, 4.269, 24.31], [9.311, 0.912, 20.646], [6.912, 7.769, 22.925], [7.892, 4.958, 17.486], [1.661, 0.767, 22.918], [9.44, 0.769, 22.732], [9.4, 2.519, 24.687], [6.587, 9.519, 24.738], [1.658, 4.271, 22.913], [2.776, 9.517, 23.202], [4.145, 9.52, 24.675], [1.558, 9.801, 18.772], [10.083, 10.017, 15.453], [0.195, 0.767, 24.313], [9.439, 4.271, 22.733], [5.438, 7.768, 24.311], [6.244, 5.846, 16.951], [0.196, 4.268, 24.314], [3.499, 10.217, 19.39], [0.193, 7.766, 24.316], [0.909, 8.037, 19.774], [1.342, 6.014, 24.736], [3.098, 5.958, 17.021], [1.343, 2.521, 24.729], [8.612, 1.314, 18.695], [9.182, 5.186, 15.943], [8.904, 4.261, 20.448], [2.778, 6.019, 23.205], [8.028, 9.519, 23.214], [4.145, 2.52, 24.674], [1.536, 4.057, 20.671], [6.587, 2.518, 24.734], [0.032, 5.646, 20.426], [7.334, 0.638, 16.475], [8.03, 2.518, 23.213], [2.137, 6.518, 18.95], [2.777, 2.52, 23.2], [2.51, 8.295, 17.682], [8.01, 2.511, 21.148], [9.44, 7.766, 22.732], [8.142, 6.122, 21.175], [2.061, 7.571, 15.814], [9.586, 7.459, 20.571], [4.187, 7.767, 22.722], [0.163, 2.414, 17.666], [7.25, 3.041, 17.084], [5.989, 1.138, 18.735], [5.447, 9.582, 15.02], [9.557, 7.98, 11.136], [7.828, 8.416, 10.137], [5.46, 8.78, 20.432], [1.464, 5.935, 11.018], [8.46, 9.459, 20.922], [6.08, 8.67, 17.447], [5.738, 6.226, 13.371], [10.449, 2.794, 20.507], [10.406, 9.807, 17.437], [3.783, 2.008, 13.325], [1.086, 6.065, 14.9], [9.567, 4.127, 18.409], [7.685, 2.042, 14.839], [4.372, 4.861, 15.186], [4.978, 4.135, 20.21], [4.102, 7.903, 15.429], [8.201, 8.997, 17.758], [4.221, 2.995, 17.794]]}, "structure_after_r2SCAN": {"cell_angstrom": [10.5, 10.5, 30.0], "elements": "O O O O Si Si O Si Si Si Si O O Si O O O O Si O O O Si O O O Si Si O Si Si Si Si O O O O Si O O O Si O Si O O O O Si O O O O O O Si Si O Si O O O O O Si O O O O Si O O Hf O O O O O O O O O O O O O O Hf O Hf O Hf O O Hf O O O O O Hf Hf O Hf O O O O O Hf O Hf Hf Hf O Hf O Hf O Hf O O O O O O Hf Hf Hf O Hf O O O Hf Hf Hf O O O O Hf Hf O Po O O Po Po O Ra O O O O O O Po O O Po O Ra O Po O", "tags": "1110011010111111010010010010010001010111011110111000001101001110101001011121111211222112221122121211212122222221122212121212111222121121211211121111111111111111111111", "positions_angstrom": [[8.027, 2.22, 12.686], [7.616, 4.708, 12.814], [1.422, 3.28, 10.63], [1.158, 9.436, 7.339], [10.282, 9.322, 8.146], [7.049, 1.745, 17.953], [3.615, 10.444, 10.9], [3.871, 9.848, 6.654], [8.45, 3.624, 11.991], [7.702, 5.45, 6.605], [4.305, 0.067, 9.423], [3.975, 6.592, 10.609], [2.71, 8.248, 11.993], [6.969, 6.167, 12.479], [3.069, 5.893, 13.024], [8.128, 3.556, 10.401], [6.388, 6.367, 6.406], [10.115, 1.39, 11.653], [8.786, 3.986, 8.998], [4.925, 8.612, 6.484], [10.199, 4.728, 9.33], [4.45, 1.598, 8.975], [5.206, 7.167, 7.167], [10.031, 3.882, 12.265], [5.641, 7.363, 8.732], [8.546, 9.056, 5.566], [2.767, 6.658, 11.648], [4.771, 2.083, 7.462], [7.656, 3.997, 5.871], [1.194, 4.737, 9.938], [1.164, 9.407, 5.728], [3.706, 4.853, 8.062], [9.131, 0.048, 5.969], [4.956, 4.834, 9.111], [3.899, 6.18, 7.126], [3.942, 9.968, 13.548], [9.299, 10.493, 7.598], [4.393, 5.258, 13.724], [5.839, 10.063, 9.544], [6.53, 6.04, 10.911], [9.624, 7.906, 7.685], [0.589, 2.673, 11.908], [9.643, 9.608, 12.468], [6.668, 9.493, 10.803], [0.822, 4.07, 16.594], [0.422, 7.996, 5.32], [5.479, 8.823, 11.759], [4.621, 3.805, 12.997], [5.349, 6.22, 9.861], [3.931, 3.467, 7.23], [6.352, 2.299, 7.33], [4.395, 0.877, 6.419], [0.125, 0.099, 5.262], [2.744, 9.601, 5.469], [8.67, 0.497, 14.141], [3.936, 9.324, 12.053], [9.46, 7.758, 6.049], [7.465, 0.134, 11.613], [7.792, 2.586, 6.676], [8.871, 6.288, 5.829], [9.728, 1.781, 16.143], [4.105, 0.236, 16.323], [8.034, 7.33, 12.672], [8.246, 1.367, 5.686], [0.055, 5.569, 16.311], [8.867, 2.793, 7.887], [1.639, 2.362, 13.068], [2.251, 5.004, 8.761], [7.91, 5.144, 8.211], [8.83, 0.615, 12.409], [3.472, 9.816, 8.241], [10.455, 9.294, 9.739], [3.772, 1.188, 18.019], [4.031, 7.125, 19.425], [1.068, 9.67, 24.968], [2.339, 6.003, 21.228], [0.988, 9.269, 15.22], [0.268, 0.379, 20.348], [8.352, 7.332, 18.872], [6.31, 6.172, 24.971], [0.466, 6.671, 17.461], [3.052, 2.579, 15.346], [1.382, 7.92, 23.152], [9.126, 9.675, 24.919], [9.122, 6.179, 24.926], [8.456, 8.773, 16.063], [1.735, 1.245, 17.801], [5.163, 0.922, 24.54], [3.913, 4.43, 22.958], [7.755, 6.176, 23.449], [1.829, 4.596, 19.061], [4.615, 7.273, 17.53], [3.913, 0.923, 22.953], [6.638, 4.424, 23.156], [2.947, 4.177, 16.615], [6.637, 0.924, 23.155], [5.805, 1.289, 14.391], [3.869, 6.182, 24.916], [7.03, 4.673, 19.498], [2.531, 2.836, 21.365], [5.167, 4.424, 24.543], [9.049, 1.077, 20.865], [6.637, 7.924, 23.158], [7.663, 5.099, 17.676], [1.386, 0.922, 23.151], [9.165, 0.924, 22.965], [9.124, 2.674, 24.92], [6.312, 9.674, 24.971], [1.383, 4.426, 23.146], [2.501, 9.672, 23.435], [3.87, 9.675, 24.908], [1.304, 9.95, 18.975], [9.889, 10.188, 15.712], [-0.08, 0.922, 24.546], [9.164, 4.426, 22.966], [5.162, 7.923, 24.544], [6.009, 6.032, 17.202], [-0.079, 4.423, 24.547], [3.246, 10.452, 19.497], [-0.082, 7.921, 24.55], [0.67, 8.186, 19.985], [1.067, 6.169, 24.97], [2.947, 6.112, 17.25], [1.067, 2.676, 24.962], [8.37, 1.492, 18.882], [8.989, 5.313, 16.122], [8.613, 4.409, 20.656], [2.503, 6.174, 23.438], [7.753, 9.674, 23.447], [3.87, 2.675, 24.907], [1.253, 4.215, 20.923], [6.311, 2.674, 24.967], [-0.259, 5.796, 20.691], [7.238, 0.76, 16.601], [7.755, 2.674, 23.446], [1.946, 6.672, 19.216], [2.502, 2.675, 23.433], [2.284, 8.458, 17.883], [7.74, 2.654, 21.37], [9.165, 7.921, 22.965], [7.867, 6.276, 21.386], [1.869, 7.705, 16.041], [9.317, 7.587, 20.803], [3.912, 7.922, 22.955], [-0.047, 2.597, 17.931], [7.075, 3.18, 17.159], [5.743, 1.276, 18.756], [5.265, 9.647, 15.214], [9.501, 8.094, 11.216], [7.79, 8.484, 10.218], [5.206, 9.245, 20.766], [1.418, 6.012, 10.975], [8.183, 9.626, 21.108], [5.898, 8.878, 17.52], [5.648, 6.258, 13.427], [10.17, 2.94, 20.688], [10.133, 9.966, 17.701], [3.647, 2.081, 13.555], [0.945, 6.175, 15.09], [9.339, 4.295, 18.616], [7.572, 2.13, 14.958], [4.16, 5.031, 15.273], [4.698, 4.299, 20.451], [3.93, 8.049, 15.648], [7.981, 9.122, 17.97], [3.937, 3.177, 17.947]]}, "run_times": ["melt and quench of 2 cells with the learned potential PET-MAD, 64 runs (166 atoms): 2,063 to 6,003 s each on 4 vCPUs (AMD EPYC, Intel Xeon).", "r²SCAN relaxation, 128 runs (166 atoms): 557 to 3,109 s each on 16 vCPUs (AMD EPYC, Intel Xeon).", "HSE06 single point, 4 runs (166 atoms): 847 to 1,569 s each on 16 vCPUs (AMD EPYC, Intel Xeon)."]}